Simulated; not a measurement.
{"formula": "ZrVP", "space_group": "Pnma", "property": "shifts of the vibrations at Γ with pressure", "method": {"name": "harmonic modes at Γ, from force constants by perturbation theory in r²SCAN, in cells with 2% less and more volume, with the shape and atoms relaxed", "program": "The DFT code, with our own scripts for the modes and their slopes", "known_error": "In our only test on a metal, Sb, the slope was nearly twice the measured one, while in 14 insulators without moments, half of 62 measured slopes, all under 10 cm⁻¹ per GPa, were met within 0.4."}, "notes": ["A Grüneisen parameter is −d ln ν/d ln V, and a slope is that times the frequency over the bulk modulus, both at zero pressure and 0 K.", "In our tests, two codes' Grüneisen parameters differed by up to 0.15 for lines above 170 cm⁻¹, and mostly by up to 0.4 for those from 90 to 150, and none under 90 was compared. For a line near 90 cm⁻¹ that pressure softens fast, they were −5.9 and −4.4.", "In our tests on 20 non-magnetic metals in r²SCAN, 1.5 times the k-points along each axis changed the highest line's Grüneisen parameter by 3% or less in 18, and by 10 and 14% in the other two.", "The k-points can move a metal's low modes far: in our tests a denser mesh raised one by half in one metal, and made a large imaginary one real in another."], "caution": "Some of these results are doubtful; see the notes after them.", "values": {"highest_mode_slope_cm-1_per_GPa": 3.5, "highest_mode_gruneisen_parameter": 1.66, "least_gruneisen_parameter_of_modes_from_50_cm-1": 1.08, "modes": [{"frequency_cm-1": 132, "symmetry": "Ag", "allowed_in": "Raman", "gruneisen_parameter": 1.7, "slope_cm-1_per_GPa": 1.2, "kinetic_energy_and_motion": "Zr 83%"}, {"frequency_cm-1": 156, "symmetry": "B1g", "allowed_in": "Raman", "gruneisen_parameter": 1.5, "slope_cm-1_per_GPa": 1.3, "kinetic_energy_and_motion": "Zr 85%"}, {"frequency_cm-1": 167, "symmetry": "B3u", "allowed_in": "infrared", "gruneisen_parameter": 1.7, "slope_cm-1_per_GPa": 1.5, "kinetic_energy_and_motion": "Zr 97%"}, {"frequency_cm-1": 168, "symmetry": "B1u", "allowed_in": "infrared", "gruneisen_parameter": 1.4, "slope_cm-1_per_GPa": 1.2, "kinetic_energy_and_motion": "Zr 47%, V 38%, P 15%"}, {"frequency_cm-1": 172, "symmetry": "Ag", "allowed_in": "Raman", "gruneisen_parameter": 1.08, "slope_cm-1_per_GPa": 1.0, "kinetic_energy_and_motion": "Zr 64%, P 20%, V 16%"}, {"frequency_cm-1": 183, "symmetry": "B2g", "allowed_in": "Raman", "gruneisen_parameter": 1.59, "slope_cm-1_per_GPa": 1.6, "kinetic_energy_and_motion": "Zr 88%"}, {"frequency_cm-1": 186, "symmetry": "Au", "allowed_in": "neither Raman nor infrared", "gruneisen_parameter": 1.68, "slope_cm-1_per_GPa": 1.7, "kinetic_energy_and_motion": "Zr 58%, V 38%"}, {"frequency_cm-1": 197, "symmetry": "Au", "allowed_in": "neither Raman nor infrared", "gruneisen_parameter": 1.61, "slope_cm-1_per_GPa": 1.7, "kinetic_energy_and_motion": "V 52%, Zr 42%"}, {"frequency_cm-1": 203, "symmetry": "B3g", "allowed_in": "Raman", "gruneisen_parameter": 1.73, "slope_cm-1_per_GPa": 1.9, "kinetic_energy_and_motion": "Zr 99%"}, {"frequency_cm-1": 205, "symmetry": "B3u", "allowed_in": "infrared", "gruneisen_parameter": 1.61, "slope_cm-1_per_GPa": 1.8, "kinetic_energy_and_motion": "V 51%, Zr 34%"}, {"frequency_cm-1": 210, "symmetry": "B2g", "allowed_in": "Raman", "gruneisen_parameter": 1.72, "slope_cm-1_per_GPa": 2.0, "kinetic_energy_and_motion": "Zr 96%"}, {"frequency_cm-1": 231, "symmetry": "B1u", "allowed_in": "infrared", "gruneisen_parameter": 1.88, "slope_cm-1_per_GPa": 2.4, "kinetic_energy_and_motion": "Zr 57%, V 37%"}, {"frequency_cm-1": 234, "symmetry": "B3g", "allowed_in": "Raman", "gruneisen_parameter": 1.47, "slope_cm-1_per_GPa": 1.9, "kinetic_energy_and_motion": "V 76%, P 24%"}, {"frequency_cm-1": 239, "symmetry": "B2u", "allowed_in": "infrared", "gruneisen_parameter": 1.67, "slope_cm-1_per_GPa": 2.2, "kinetic_energy_and_motion": "V 62%, Zr 38%"}, {"frequency_cm-1": 239, "symmetry": "B1g", "allowed_in": "Raman", "gruneisen_parameter": 1.64, "slope_cm-1_per_GPa": 2.1, "kinetic_energy_and_motion": "V 90%"}, {"frequency_cm-1": 242, "symmetry": "B1u", "allowed_in": "infrared", "gruneisen_parameter": 1.53, "slope_cm-1_per_GPa": 2.0, "kinetic_energy_and_motion": "V 55%, Zr 38%"}, {"frequency_cm-1": 246, "symmetry": "Ag", "allowed_in": "Raman", "gruneisen_parameter": 1.79, "slope_cm-1_per_GPa": 2.4, "kinetic_energy_and_motion": "V 51%, Zr 29%, P 20%"}, {"frequency_cm-1": 250, "symmetry": "B3u", "allowed_in": "infrared", "gruneisen_parameter": 2.06, "slope_cm-1_per_GPa": 2.8, "kinetic_energy_and_motion": "V 92%; stretches V–P"}, {"frequency_cm-1": 256, "symmetry": "B2g", "allowed_in": "Raman", "gruneisen_parameter": 2.23, "slope_cm-1_per_GPa": 3.1, "kinetic_energy_and_motion": "V 80%, P 16%"}, {"frequency_cm-1": 274, "symmetry": "Ag", "allowed_in": "Raman", "gruneisen_parameter": 1.48, "slope_cm-1_per_GPa": 2.2, "kinetic_energy_and_motion": "V 67%, P 21%"}, {"frequency_cm-1": 289, "symmetry": "B2g", "allowed_in": "Raman", "gruneisen_parameter": 1.48, "slope_cm-1_per_GPa": 2.3, "kinetic_energy_and_motion": "V 53%, P 41%"}, {"frequency_cm-1": 330, "symmetry": "B3u", "allowed_in": "infrared", "gruneisen_parameter": 1.82, "slope_cm-1_per_GPa": 3.2, "kinetic_energy_and_motion": "P 83%"}, {"frequency_cm-1": 334, "symmetry": "B2g", "allowed_in": "Raman", "gruneisen_parameter": 1.66, "slope_cm-1_per_GPa": 3.0, "kinetic_energy_and_motion": "P 52%, V 46%; stretches V–P"}, {"frequency_cm-1": 348, "symmetry": "B1u", "allowed_in": "infrared", "gruneisen_parameter": 1.66, "slope_cm-1_per_GPa": 3.1, "kinetic_energy_and_motion": "P 84%; stretches V–P"}, {"frequency_cm-1": 361, "symmetry": "Au", "allowed_in": "neither Raman nor infrared", "gruneisen_parameter": 1.54, "slope_cm-1_per_GPa": 3.0, "kinetic_energy_and_motion": "P 90%; stretches V–P"}, {"frequency_cm-1": 362, "symmetry": "Ag", "allowed_in": "Raman", "gruneisen_parameter": 1.68, "slope_cm-1_per_GPa": 3.3, "kinetic_energy_and_motion": "P 66%, V 24%; stretches V–P"}, {"frequency_cm-1": 367, "symmetry": "B2g", "allowed_in": "Raman", "gruneisen_parameter": 1.52, "slope_cm-1_per_GPa": 3.0, "kinetic_energy_and_motion": "P 79%, V 19%; stretches V–P"}, {"frequency_cm-1": 370, "symmetry": "B2u", "allowed_in": "infrared", "gruneisen_parameter": 1.55, "slope_cm-1_per_GPa": 3.1, "kinetic_energy_and_motion": "P 82%; stretches V–P"}, {"frequency_cm-1": 374, "symmetry": "B1g", "allowed_in": "Raman", "gruneisen_parameter": 1.62, "slope_cm-1_per_GPa": 3.3, "kinetic_energy_and_motion": "P 80%; stretches V–P"}, {"frequency_cm-1": 374, "symmetry": "B3g", "allowed_in": "Raman", "gruneisen_parameter": 1.57, "slope_cm-1_per_GPa": 3.2, "kinetic_energy_and_motion": "P 76%, V 24%; stretches V–P"}, {"frequency_cm-1": 379, "symmetry": "B3u", "allowed_in": "infrared", "gruneisen_parameter": 1.63, "slope_cm-1_per_GPa": 3.4, "kinetic_energy_and_motion": "P 75%, V 22%; stretches V–P"}, {"frequency_cm-1": 388, "symmetry": "Ag", "allowed_in": "Raman", "gruneisen_parameter": 1.81, "slope_cm-1_per_GPa": 3.8, "kinetic_energy_and_motion": "P 60%, V 38%; stretches V–P"}, {"frequency_cm-1": 393, "symmetry": "B1u", "allowed_in": "infrared", "gruneisen_parameter": 1.66, "slope_cm-1_per_GPa": 3.5, "kinetic_energy_and_motion": "P 69%, V 29%; stretches V–P"}], "bulk_modulus_GPa": 185, "percent_change_of_axes_for_1_percent_of_volume": {"a": 0.3, "b": 0.35, "c": 0.35}}, "structure": {"cell": {"a": 6.612, "b": 3.51, "c": 7.9}, "sites": [["Zr", "4c", 0.0407, 0.25, 0.1691], ["V", "4c", 0.1283, 0.25, 0.5571], ["P", "4c", 0.2612, 0.25, 0.8634]], "relaxed_in": "r²SCAN", "starting_structure": "a calculated one from the Materials Project"}, "ground_state": {"method": "r²SCAN", "program": "dft", "energy_above_hull_meV_per_atom": 0, "magnetic_order": "none"}, "notes_on_the_results": {"notes": ["If it's really a metal, free electrons largely hide the infrared lines.", "A separate calculation of its harmonic spectrum, by frozen waves, found no imaginary mode at its own wavevectors."]}, "run_times": {"this_property": ["r²SCAN relaxation in a fixed cell, 6 runs (12 atoms, 480 k-points): from 15 s (2 steps) to 25 s (4 steps) on 16 vCPUs (AMD EPYC), summing to 2.1 min.", "r²SCAN DFPT Γ-point phonons with their ground state, 3 runs (12 atoms, 480 k-points): 15 to 17 min each on 16 vCPUs (AMD EPYC), summing to 49 min.", "Together these used 14 vCPU-hours."]}}